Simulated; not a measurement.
{"formula": "C4H8CuO6", "space_group": "P-1", "property": "altermagnetism and spin splitting", "method": {"name": "r²SCAN+rVV10", "program": "dft", "known_error": "Its classing of a given order agreed with a second analysis for all 137 antiferromagnets in our tests, so it is as sure as the calculated order and structure."}, "notes": ["The remaining notes are on the crystal's structure and ground state.", "r²SCAN binds monovalent Cu in oxides too weakly against divalent Cu and the metal, by about 0.1 eV for each Cu atom in our test against measurement. So it makes Cu₂O unstable against CuO and Cu, though the real one is stable.", "Without a U, the gap in r²SCAN+rVV10 of a compound with moments on an open d shell can be several times too narrow.", "r²SCAN+rVV10 can choose the wrong magnetic order, or give one to a crystal that really has none."], "structure": {"cell": {"a": 6.358, "b": 7.565, "c": 7.882, "alpha": 75.02, "beta": 74.31, "gamma": 82.56}, "sites": [["Cu", "2i", 0.0752, 0.3515, 0.4565], ["H", "2i", 0.1704, 0.2919, 1.0246], ["H", "2i", 0.2472, 0.7747, 0.7324], ["H", "2i", 0.2162, -0.0068, 0.3637], ["H", "2i", 0.2686, 0.9803, 0.6402], ["H", "2i", 0.3268, 0.4834, 0.9541], ["H", "2i", 0.4085, 0.1177, 0.3409], ["H", "2i", 0.4355, 0.807, -0.0017], ["H", "2i", 0.4672, 0.1149, 0.8461], ["C", "2i", 0.2013, 0.4241, 0.7506], ["C", "2i", 0.2972, 0.3638, 0.9134], ["C", "2i", 0.3156, 0.6689, 0.2687], ["C", "2i", 0.498, 0.7629, 0.1204], ["O", "2i", 0.0975, 0.5804, 0.727], ["O", "2i", 0.176, 0.7665, 0.3605], ["O", "2i", 0.2252, 0.3134, 0.6512], ["O", "2i", 0.2495, 0.1033, 0.3923], ["O", "2i", 0.3137, 0.8831, 0.7341], ["O", "2i", 0.3099, 0.4988, 0.289]], "relaxed_in": "r²SCAN+rVV10", "starting_structure": "a measured one from the Crystallography Open Database"}, "values": {"is_altermagnet": false, "largest_spin_moment_within_a_sphere_μB": 0.67}, "ground_state": {"method": "r²SCAN+rVV10", "program": "dft", "energy_above_hull_meV_per_atom": 92, "magnetic_order": "antiferromagnetic"}, "notes_on_the_results": {"notes": ["In the calculated order, spins are opposed in all of the Cu–Cu pairs at 2.51 Å. The real crystal's pattern can be another.", "It isn't an altermagnet, since a translation takes one spin's atoms to the other's, which makes the two spins' bands the same at every k-point. None of the orders that were searched is one."]}}